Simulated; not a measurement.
{"formula": "Ti6CCl12", "space_group": "P1", "property": "electric field gradients and quadrupole couplings", "method": {"name": "r²SCAN+U (U = 1.4 eV on Ti)", "program": "dft", "known_error": "In our tests on 74 crystals, none a known magnet or with a U, 83 quadrupole couplings lay typically 10% from the measured ones, but small ones can be far off, and in four salts with nearly degenerate d orbitals Fe's Mössbauer splittings were mostly 1.6 to 3 times too large."}, "notes": ["The gradients are for atoms at rest. Vzz is the tensor's principal value of largest size. A coupling is the size of eQVzz/h, for the isotope's tabulated quadrupole moment Q (Stone, IAEA, INDC(NDS)-0833, 2021). A site's number counts its element's sites in the structure's order.", "The gradients are those of the magnetic state, whose order, uneven filling of the orbitals or slight distortion can give a site a gradient or an asymmetry that the structure's symmetry forbids. Where it makes a site's atoms differ, the largest is given. An NQR line leaves out the hyperfine field of that order, which would split it.", "The remaining notes are on the crystal's structure and ground state.", "A non-collinear magnetic order, of which none was calculated, may be lower.", "In our tests on five chlorides and bromides, the gap in r²SCAN with a U was up to 1.5 eV too narrow.", "r²SCAN+U can choose the wrong magnetic order, or give one to a crystal that really has none.", "A U can give moments to a compound with one d electron that really has none, as it does the metal SrVO₃, and VO₂, whose ions really pair.", "With a U, an order of the d orbitals can distort a crystal far more than it really does."], "caution": "Some of these results are doubtful; see the notes after them.", "structure": {"cell": {"a": 7.845, "b": 7.861, "c": 7.866, "alpha": 107.14, "beta": 107.06, "gamma": 107.25}, "sites": [["Ti", "1a", 0, 0, 0], ["Ti", "1a", 0.0673, 0.6012, 0.2082], ["Ti", "1a", 0.14, 0.3405, 0.414], ["Ti", "1a", 0.3369, 0.4062, 0.1393], ["Ti", "1a", 0.7299, 0.1984, 0.0672], ["Ti", "1a", 0.9217, 0.2612, 0.7928], ["C", "1a", 0.0414, 0.2956, 0.1003], ["Cl", "1a", 0.1087, 0.9932, 0.3271], ["Cl", "1a", 0.1735, 0.6704, 0.5468], ["Cl", "1a", 0.2487, 0.3809, 0.7889], ["Cl", "1a", 0.3478, 0.0805, 0.0252], ["Cl", "1a", 0.4005, 0.7476, 0.2487], ["Cl", "1a", 0.4797, 0.4469, 0.4746], ["Cl", "1a", 0.5865, 0.1589, 0.735], ["Cl", "1a", 0.6637, 0.8583, 0.9595], ["Cl", "1a", 0.7222, 0.5221, 0.1793], ["Cl", "1a", 0.8088, 0.2251, 0.4105], ["Cl", "1a", 0.8878, 0.931, 0.6559], ["Cl", "1a", 0.9559, 0.6126, 0.8879]], "relaxed_in": "r²SCAN+U (U = 1.4 eV on Ti)", "starting_structure": "a guess, made by putting other elements into another crystal's structure, and relaxing or resizing it with learned potentials"}, "values": {"sites": {"Ti1": {"Vzz_1e21_V_per_m2": 7.0, "asymmetry": 0.27, "isotope": "49Ti", "quadrupole_coupling_size_MHz": 41.8, "highest_NQR_line_MHz": 8.9}, "Ti2": {"Vzz_1e21_V_per_m2": -3.84, "asymmetry": 0.77, "isotope": "49Ti", "quadrupole_coupling_size_MHz": 23.0, "highest_NQR_line_MHz": 4.61}, "Ti3": {"Vzz_1e21_V_per_m2": 5.88, "asymmetry": 0.41, "isotope": "49Ti", "quadrupole_coupling_size_MHz": 35.1, "highest_NQR_line_MHz": 7.39}, "Ti4": {"Vzz_1e21_V_per_m2": 7.02, "asymmetry": 0.41, "isotope": "49Ti", "quadrupole_coupling_size_MHz": 41.9, "highest_NQR_line_MHz": 8.83}, "Ti5": {"Vzz_1e21_V_per_m2": 5.59, "asymmetry": 0.59, "isotope": "49Ti", "quadrupole_coupling_size_MHz": 33.4, "highest_NQR_line_MHz": 6.9}, "Ti6": {"Vzz_1e21_V_per_m2": -3.8, "asymmetry": 0.95, "isotope": "49Ti", "quadrupole_coupling_size_MHz": 22.7, "highest_NQR_line_MHz": 4.39}, "C": {"Vzz_1e21_V_per_m2": 0.59, "asymmetry": 0.5}, "Cl1": {"Vzz_1e21_V_per_m2": -11.3, "asymmetry": 0.68, "Vzz_axis": "at 90° to its shortest bond (to Ti)", "isotope": "35Cl", "quadrupole_coupling_size_MHz": 22.3, "highest_NQR_line_MHz": 12.0}, "Cl2": {"Vzz_1e21_V_per_m2": -7.96, "asymmetry": 0.12, "Vzz_axis": "at 89° to its shortest bond (to Ti)", "isotope": "35Cl", "quadrupole_coupling_size_MHz": 15.7, "highest_NQR_line_MHz": 7.88}, "Cl3": {"Vzz_1e21_V_per_m2": -11.0, "asymmetry": 0.54, "Vzz_axis": "at 89° to its shortest bond (to Ti)", "isotope": "35Cl", "quadrupole_coupling_size_MHz": 21.7, "highest_NQR_line_MHz": 11.4}, "Cl4": {"Vzz_1e21_V_per_m2": -11.8, "asymmetry": 0.62, "Vzz_axis": "at 88° to its shortest bond (to Ti)", "isotope": "35Cl", "quadrupole_coupling_size_MHz": 23.3, "highest_NQR_line_MHz": 12.4}, "Cl5": {"Vzz_1e21_V_per_m2": -8.99, "asymmetry": 0.42, "Vzz_axis": "at 89° to its shortest bond (to Ti)", "isotope": "35Cl", "quadrupole_coupling_size_MHz": 17.8, "highest_NQR_line_MHz": 9.14}, "Cl6": {"Vzz_1e21_V_per_m2": -8.66, "asymmetry": 0.33, "Vzz_axis": "at 88° to its shortest bond (to Ti)", "isotope": "35Cl", "quadrupole_coupling_size_MHz": 17.1, "highest_NQR_line_MHz": 8.71}, "Cl7": {"Vzz_1e21_V_per_m2": -7.85, "asymmetry": 0.16, "Vzz_axis": "at 89° to its shortest bond (to Ti)", "isotope": "35Cl", "quadrupole_coupling_size_MHz": 15.5, "highest_NQR_line_MHz": 7.79}, "Cl8": {"Vzz_1e21_V_per_m2": -8.7, "asymmetry": 0.35, "Vzz_axis": "at 89° to its shortest bond (to Ti)", "isotope": "35Cl", "quadrupole_coupling_size_MHz": 17.2, "highest_NQR_line_MHz": 8.76}, "Cl9": {"Vzz_1e21_V_per_m2": -9.24, "asymmetry": 0.87, "Vzz_axis": "at 88° to its shortest bond (to Ti)", "isotope": "35Cl", "quadrupole_coupling_size_MHz": 18.3, "highest_NQR_line_MHz": 10.2}, "Cl10": {"Vzz_1e21_V_per_m2": -9.68, "asymmetry": 0.77, "Vzz_axis": "at 89° to its shortest bond (to Ti)", "isotope": "35Cl", "quadrupole_coupling_size_MHz": 19.1, "highest_NQR_line_MHz": 10.5}, "Cl11": {"Vzz_1e21_V_per_m2": -8.77, "asymmetry": 0.44, "Vzz_axis": "at 88° to its shortest bond (to Ti)", "isotope": "35Cl", "quadrupole_coupling_size_MHz": 17.3, "highest_NQR_line_MHz": 8.93}, "Cl12": {"Vzz_1e21_V_per_m2": -9.88, "asymmetry": 0.72, "Vzz_axis": "at 89° to its shortest bond (to Ti)", "isotope": "35Cl", "quadrupole_coupling_size_MHz": 19.5, "highest_NQR_line_MHz": 10.6}}}, "ground_state": {"method": "r²SCAN+U", "program": "dft", "energy_above_hull_meV_per_atom": 96, "magnetic_order": "ferrimagnetic"}, "notes_on_the_results": {"notes": ["By Löwdin's projections, Cl1's p orbital along the axis of Vzz holds 1.94 electrons, and the two across it 1.78 each on average; Cl3's p orbital along the axis of Vzz holds 1.94 electrons, and the two across it 1.78 each on average; Cl4's p orbital along the axis of Vzz holds 1.95 electrons, and the two across it 1.78 each on average. These counts move charge from anions to cations, so they compare only between sites with like neighbours, and to about 0.03 electron. In our tests an imbalance of under 0.2 electron followed the gradient poorly.", "Where the asymmetry is near 1, Vzz's sign and axis say little.", "The remaining notes are on the crystal's structure and ground state.", "The crystal's relaxation began in space group R-3 with 19 atoms in the primitive cell, and didn't keep that symmetry.", "Against the structure on which the magnetic orders were first compared, the lowest one's relaxation shifts atoms by up to 0.11 Å.", "The electrons with a U may settle in several states, and this is the lowest that a search found in this cell."]}, "run_times": {"this_property": ["r²SCAN+U single point with electric field gradients (19 atoms, 120 k-points, spin-polarised): 2.8 min on 16 vCPUs (Intel Xeon).", "r²SCAN+U single point (19 atoms, 120 k-points, spin-polarised): 2.9 min on 16 vCPUs (Intel Xeon).", "Together these used 91 vCPU-minutes."]}}